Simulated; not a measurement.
{"material": "amorphous Sc₀.₇Al₀.₃O₁.₅ on SiGe₃", "family": "amorphous insulators on silicon, germanium and other cubic channels", "design": {"channel": "SiGe3", "host": "Sc", "guest": "Al", "share": 0.3, "nitrogen": 0}, "what": "one periodic stack of amorphous Sc₀.₇Al₀.₃O₁.₅ and SiGe₃(001), with two interfaces", "formula": "Al16Sc38Ge64O97Si24", "method": "A stack is periodic, with two abrupt interfaces on SiGe₃(001), and has no native oxide, interlayer, hydrogen or fixed charge. The insulator has just enough extra anions to take the electrons of the faces' cut bonds. The channel is an unstrained, ordered cell of eight atoms, and not a random alloy. The insulator was melted and quenched between the faces by the learned potential PET-MAD, with every mass set to 25 u, under restraints that keep the channel whole, its back bonds free of anions, the anions apart and the film unpolarised. Then r²SCAN relaxed it for up to about eight steps at one k-point, with the channel's inner planes held, and lined up the two sides by the potentials at their atoms. The insulator's edges are medians over 6 cells of the glass alone, which PET-MAD quenched and r²SCAN relaxed. They are from PBE0 with 1/ε∞ of exact exchange, in one snapshot of PET-MAD's zero-point and 300 K vibrations. The channel's edges are HSE06's at r²SCAN's lattice, with the valence edge raised as spin–orbit coupling raises r²SCAN's. The code is our DFT code, but for the channel's lattice and spin–orbit shift and the glass's ε∞, which are VASP's.", "check_against_measurements": {"summary": "This method failed its check, against internal photoemission from one group on 12 channels and photoemission from seven groups on silicon. Between channels, a change in the insulator's conduction edge over the channel's valence edge was 0.68 eV off (root mean square), where 0.5 was allowed and predicting no change gives 0.70. A change of insulator was 0.69 eV off for electrons, against 0.64, and 0.87 for holes, against 0.92. Without silica, both were about twice as far off as predicting no change. Against internal photoemission, the conduction edges of insulators other than silica lay 0.5 eV too low on silicon, on average, and 0.5 eV too high on germanium. Barriers for holes were 0.7 eV too high on average, and Al₂O₃'s and HfO₂'s on silicon 0.9 to 2.3 eV too high. Nine of the alloy channels weren't compared, SiGe among them. The channel's gap, which the barrier for electrons subtracts, is unchecked, as are the density, the permittivity and the bonds.", "properties": {}}, "caveats": ["The potential feels no long-range field, and it sets where the ions near the interface end up, and so the interface's dipole. Melting eight pairs again in r²SCAN moved their mean barriers by up to 0.7 eV, and the standard errors leave that out.", "A stack has a gap if r²SCAN gives it over 0.3 eV at its one k-point. The others are averaged in, and the mean is unsound if they are the majority.", "By our own rule, a cell is partly crystallised if its cations' strongest Bragg peak is over half a perfect crystal's. Glassy ones have 0.15 to 0.4 of it, and some lie between.", "The hybrid's gaps of these glasses can miss those of real films by about 2 eV either way. Silica's is 9.9 eV against a measured 8.9 (Afanas'ev and Stesmans, 2000)."], "this_stack": {"electron_barrier_ev": 2.002, "hole_barrier_ev": 3.48, "r2scan_gap_at_one_k_point_ev": 1.193}, "mean_of_all_stacks": {"electron_barrier_ev": 2.578, "hole_barrier_ev": 2.902, "percent_with_a_gap": 90.0}, "partly_crystallised": false, "strongest_bragg_peak_of_the_cations": 0.258, "mean_atom_of_the_channel_faces": {"bonds_to_insulator_anions": 2.062, "bonds_to_insulator_cations": 0.062, "bonds_along_the_face": 0.0, "share_with_under_four_bonds": 0.0}, "largest_force_left_ev_angstrom": 0.135, "quench_ps": 13.8, "structure_from_learned_potential": {"lattice_angstrom": [[11.229, 0.0, 0.0], [0.0, 11.229, 0.0], [0.0, 0.0, 31.717]], "sites_fractional": [["Ge", 0.9749, 0.997, 0.4428], ["Ge", 0.2844, 0.2634, 0.442], ["Ge", 0.9923, 0.4738, 0.4405], ["Ge", 0.2817, 0.7727, 0.4421], ["Ge", 0.5029, 0.9763, 0.4396], ["Ge", 0.7749, 0.2669, 0.4426], ["Ge", 0.4752, 0.4966, 0.445], ["Ge", 0.7739, 0.7799, 0.4435], ["Ge", 0.3871, 0.1215, 0.3978], ["Ge", 0.3701, 0.6233, 0.3953], ["Ge", 0.8707, 0.1255, 0.3941], ["Ge", 0.8794, 0.6263, 0.401], ["Si", 0.133, 0.366, 0.3979], ["Si", 0.1252, 0.8812, 0.4032], ["Si", 0.629, 0.3886, 0.4034], ["Si", 0.6336, 0.8696, 0.3942], ["Si", 0.2492, 0.0011, 0.3567], ["Si", 0.245, 0.497, 0.3541], ["Si", 0.7473, 0.9994, 0.3527], ["Si", 0.7505, 0.5047, 0.3568], ["Ge", 0.0041, 0.2503, 0.3536], ["Ge", 0.0065, 0.7525, 0.3568], ["Ge", 0.51, 0.2566, 0.3563], ["Ge", 0.502, 0.7482, 0.3533], ["Ge", 0.1264, 0.1236, 0.3098], ["Ge", 0.3736, 0.3764, 0.3098], ["Ge", 0.1264, 0.6236, 0.3098], ["Ge", 0.3736, 0.8764, 0.3098], ["Ge", 0.6264, 0.1236, 0.3098], ["Ge", 0.8736, 0.3764, 0.3098], ["Ge", 0.6264, 0.6236, 0.3098], ["Ge", 0.8736, 0.8764, 0.3098], ["Ge", 0.0014, 0.9986, 0.2645], ["Ge", 0.2486, 0.2514, 0.2645], ["Ge", 0.0014, 0.4986, 0.2645], ["Ge", 0.2486, 0.7514, 0.2645], ["Ge", 0.5014, 0.9986, 0.2645], ["Ge", 0.7486, 0.2514, 0.2645], ["Ge", 0.5014, 0.4986, 0.2645], ["Ge", 0.7486, 0.7514, 0.2645], ["Ge", 0.3736, 0.1236, 0.2203], ["Ge", 0.3736, 0.6236, 0.2203], ["Ge", 0.8736, 0.1236, 0.2203], ["Ge", 0.8736, 0.6236, 0.2203], ["Si", 0.1264, 0.3764, 0.2203], ["Si", 0.1264, 0.8764, 0.2203], ["Si", 0.6264, 0.3764, 0.2203], ["Si", 0.6264, 0.8764, 0.2203], ["Si", 0.2486, 0.9986, 0.177], ["Si", 0.2486, 0.4986, 0.177], ["Si", 0.7486, 0.9986, 0.177], ["Si", 0.7486, 0.4986, 0.177], ["Ge", 0.0014, 0.2514, 0.177], ["Ge", 0.0014, 0.7514, 0.177], ["Ge", 0.5014, 0.2514, 0.177], ["Ge", 0.5014, 0.7514, 0.177], ["Ge", 0.1264, 0.1236, 0.1328], ["Ge", 0.3736, 0.3764, 0.1328], ["Ge", 0.1264, 0.6236, 0.1328], ["Ge", 0.3736, 0.8764, 0.1328], ["Ge", 0.6264, 0.1236, 0.1328], ["Ge", 0.8736, 0.3764, 0.1328], ["Ge", 0.6264, 0.6236, 0.1328], ["Ge", 0.8736, 0.8764, 0.1328], ["Ge", 0.9977, 0.0005, 0.0871], ["Ge", 0.2543, 0.2498, 0.0833], ["Ge", 0.0079, 0.4888, 0.0855], ["Ge", 0.2482, 0.7588, 0.0862], ["Ge", 0.4996, 0.002, 0.0855], ["Ge", 0.746, 0.2582, 0.0853], ["Ge", 0.5009, 0.4979, 0.0854], ["Ge", 0.7537, 0.7546, 0.088], ["Ge", 0.3645, 0.1104, 0.0356], ["Ge", 0.3771, 0.6315, 0.0429], ["Ge", 0.8703, 0.1263, 0.0429], ["Ge", 0.877, 0.62, 0.0467], ["Si", 0.1335, 0.3729, 0.0349], ["Si", 0.1291, 0.8914, 0.0419], ["Si", 0.6269, 0.3826, 0.0371], ["Si", 0.6437, 0.8905, 0.0436], ["Si", 0.2028, 0.0109, 0.9801], ["Si", 0.2356, 0.5358, 0.9974], ["Si", 0.7368, 0.0323, 0.9941], ["Si", 0.7406, 0.5319, 0.9988], ["Ge", 0.0065, 0.2193, 0.992], ["Ge", 0.0135, 0.7383, 0.0038], ["Ge", 0.5159, 0.2336, 0.9927], ["Ge", 0.5405, 0.7416, 0.005], ["Sc", 0.5916, 0.316, 0.8633], ["O", 0.4643, 0.2888, 0.942], ["O", 0.7113, 0.9478, 0.6621], ["Sc", 0.1751, 0.002, 0.7513], ["Sc", 0.4706, 0.2519, 0.7709], ["O", 0.2573, 0.183, 0.4876], ["Al", 0.3846, 0.4128, 0.9211], ["Al", 0.3987, 0.5534, 0.7765], ["O", 0.0731, 0.6909, 0.7082], ["Al", 0.1391, 0.1328, 0.5163], ["O", 0.6902, 0.957, 0.8341], ["Sc", 0.873, 0.2929, 0.6542], ["O", 0.7, 0.6239, 0.6477], ["O", 0.1317, 0.5425, 0.6353], ["Al", 0.7874, 0.5661, 0.689], ["Sc", 0.0358, 0.1265, 0.599], ["O", 0.6482, 0.0256, 0.5758], ["O", 0.2724, 0.9041, 0.6981], ["Sc", 0.7606, 0.325, 0.7644], ["O", 0.3132, 0.5127, 0.955], ["O", 0.9189, 0.4908, 0.6765], ["O", 0.0075, 0.7747, 0.7932], ["O", 0.49, 0.478, 0.8863], ["Al", 0.7309, 0.0445, 0.7918], ["O", 0.9295, 0.0841, 0.8805], ["Sc", 0.1523, 0.6939, 0.7684], ["O", 0.2175, 0.8763, 0.9577], ["O", 0.0755, 0.0781, 0.9691], ["Sc", 0.5205, 0.9144, 0.5912], ["Sc", 0.4743, 0.6397, 0.8603], ["Sc", 0.9598, 0.9297, 0.9128], ["O", 0.5117, 0.8212, 0.9591], ["O", 0.8944, 0.3619, 0.4661], ["O", 0.6544, 0.642, 0.9809], ["Al", 0.2292, 0.9513, 0.5974], ["Sc", 0.5282, 0.0466, 0.8424], ["O", 0.8739, 0.3664, 0.5762], ["O", 0.0179, 0.9449, 0.7188], ["Sc", 0.0475, 0.1713, 0.8413], ["O", 0.3761, 0.6269, 0.5738], ["O", 0.8196, 0.1703, 0.7929], ["O", 0.4324, 0.9186, 0.8109], ["Sc", 0.7674, 0.5072, 0.5973], ["Sc", 0.3411, 0.0818, 0.6728], ["Sc", 0.9389, 0.7659, 0.5707], ["Al", 0.6145, 0.3844, 0.6843], ["O", 0.0002, 0.3616, 0.8544], ["O", 0.9578, 0.3459, 0.7649], ["O", 0.063, 0.5553, 0.8037], ["O", 0.719, 0.3751, 0.6426], ["O", 0.6962, 0.4757, 0.7221], ["O", 0.9579, 0.8809, 0.6207], ["O", 0.3391, 0.6163, 0.6518], ["Sc", 0.6607, 0.0906, 0.7043], ["O", 0.0554, 0.2989, 0.632], ["O", 0.407, 0.0044, 0.8839], ["O", 0.3416, 0.7683, 0.8881], ["O", 0.032, 0.7671, 0.5203], ["Sc", 0.1857, 0.7175, 0.9189], ["Sc", 0.3201, 0.1684, 0.8898], ["O", 0.8034, 0.4825, 0.7989], ["Al", 0.0636, 0.5479, 0.6845], ["Sc", 0.344, 0.4586, 0.6904], ["Al", 0.1532, 0.2856, 0.6742], ["O", 0.8894, 0.1263, 0.6364], ["O", 0.1841, 0.3219, 0.8006], ["O", 0.6391, 0.7157, 0.877], ["Sc", 0.8979, 0.4168, 0.907], ["O", 0.6399, 0.5932, 0.5672], ["Al", 0.2386, 0.638, 0.6052], ["O", 0.7873, 0.6987, 0.7191], ["O", 0.6111, 0.3271, 0.8005], ["O", 0.0207, 0.099, 0.4814], ["O", 0.5006, 0.0334, 0.6886], ["Sc", 0.5094, 0.6062, 0.6175], ["Sc", 0.0872, 0.8727, 0.6657], ["Sc", 0.8047, 0.9871, 0.6096], ["O", 0.3812, 0.3772, 0.4605], ["O", 0.4395, 0.208, 0.8372], ["O", 0.8099, 0.0003, 0.951], ["O", 0.6435, 0.1365, 0.976], ["O", 0.1555, 0.5745, 0.56], ["O", 0.8492, 0.9137, 0.466], ["Sc", 0.7306, 0.0231, 0.5189], ["O", 0.8111, 0.2191, 0.709], ["Sc", 0.3857, 0.9055, 0.9332], ["Al", 0.6653, 0.7263, 0.5376], ["O", 0.9458, 0.7719, 0.954], ["O", 0.7697, 0.8299, 0.5605], ["Sc", 0.6988, 0.6064, 0.7758], ["O", 0.5847, 0.0775, 0.7706], ["Al", 0.4142, 0.6789, 0.5235], ["O", 0.0756, 0.5358, 0.4804], ["O", 0.0961, 0.1992, 0.7161], ["O", 0.794, 0.9793, 0.7463], ["Sc", 0.898, 0.2502, 0.5287], ["Sc", 0.4498, 0.9554, 0.7506], ["Al", 0.1266, 0.649, 0.5128], ["O", 0.7166, 0.7057, 0.4865], ["O", 0.2224, 0.8595, 0.7852], ["O", 0.8561, 0.8157, 0.8797], ["O", 0.1349, 0.6361, 0.9814], ["O", 0.0528, 0.0865, 0.7874], ["O", 0.3949, 0.8715, 0.4584], ["O", 0.5205, 0.8002, 0.7225], ["O", 0.1486, 0.4233, 0.7089], ["O", 0.5328, 0.609, 0.7986], ["O", 0.5826, 0.2589, 0.715], ["Sc", 0.9971, 0.695, 0.8514], ["Sc", 0.2751, 0.9088, 0.8446], ["O", 0.2711, 0.7059, 0.4951], ["O", 0.6355, 0.1472, 0.8799], ["Sc", 0.7868, 0.6775, 0.92], ["O", 0.319, 0.6319, 0.7361], ["O", 0.5188, 0.7927, 0.5411], ["O", 0.07, 0.2471, 0.5477], ["O", 0.7535, 0.1948, 0.4921], ["O", 0.1558, 0.0342, 0.6397], ["O", 0.3149, 0.5699, 0.8228], ["Al", 0.9517, 0.4443, 0.8089], ["O", 0.408, 0.4154, 0.749], ["O", 0.1568, 0.0272, 0.5567], ["O", 0.3746, 0.9961, 0.6087], ["O", 0.756, 0.3346, 0.8902], ["O", 0.9177, 0.5944, 0.587], ["Al", 0.729, 0.8123, 0.8464], ["O", 0.1999, 0.7982, 0.612], ["O", 0.876, 0.5824, 0.8796], ["O", 0.1948, 0.0814, 0.859], ["O", 0.8807, 0.0858, 0.556], ["O", 0.4993, 0.4623, 0.6603], ["O", 0.5136, 0.7794, 0.6375], ["O", 0.0982, 0.8337, 0.8807], ["O", 0.271, 0.3452, 0.8908], ["O", 0.4919, 0.5831, 0.49], ["O", 0.1222, 0.5917, 0.8843], ["Sc", 0.7873, 0.1611, 0.9107], ["Al", 0.108, 0.3213, 0.7538], ["Sc", 0.8919, 0.8204, 0.7511], ["Sc", 0.6525, 0.7909, 0.6795], ["Sc", 0.9335, 0.1131, 0.7411], ["O", 0.771, 0.7532, 0.7979], ["O", 0.3322, 0.0971, 0.7438], ["O", 0.3039, 0.0774, 0.9506], ["O", 0.5902, 0.0086, 0.4829], ["Sc", 0.3728, 0.7568, 0.6895], ["O", 0.9275, 0.27, 0.9471], ["Sc", 0.1884, 0.4537, 0.8455], ["O", 0.8172, 0.5137, 0.9559], ["O", 0.3053, 0.2722, 0.6684], ["Sc", 0.0413, 0.4573, 0.587]]}, "structure_after_r2scan": {"lattice_angstrom": [[11.229, 0.0, 0.0], [0.0, 11.229, 0.0], [0.0, 0.0, 31.717]], "sites_fractional": [["Ge", 0.9641, 0.9944, 0.4442], ["Ge", 0.2748, 0.2604, 0.4429], ["Ge", 0.9843, 0.4678, 0.4405], ["Ge", 0.2707, 0.7673, 0.4429], ["Ge", 0.4889, 0.9711, 0.4392], ["Ge", 0.7667, 0.2637, 0.4415], ["Ge", 0.4654, 0.4914, 0.4453], ["Ge", 0.7633, 0.7759, 0.4449], ["Ge", 0.3788, 0.1207, 0.3985], ["Ge", 0.3637, 0.6207, 0.3958], ["Ge", 0.865, 0.1227, 0.394], ["Ge", 0.8736, 0.6249, 0.4024], ["Si", 0.1267, 0.3643, 0.3983], ["Si", 0.1174, 0.8788, 0.4046], ["Si", 0.6221, 0.3867, 0.4039], ["Si", 0.6256, 0.868, 0.3954], ["Si", 0.2454, 0.9984, 0.3567], ["Si", 0.2414, 0.4939, 0.3537], ["Si", 0.7429, 0.995, 0.3525], ["Si", 0.7468, 0.5024, 0.3568], ["Ge", 0.0009, 0.2474, 0.3532], ["Ge", 0.0026, 0.7498, 0.3569], ["Ge", 0.5059, 0.2534, 0.3563], ["Ge", 0.4984, 0.7451, 0.3533], ["Ge", 0.1264, 0.1236, 0.3098], ["Ge", 0.3736, 0.3764, 0.3098], ["Ge", 0.1264, 0.6236, 0.3098], ["Ge", 0.3736, 0.8764, 0.3098], ["Ge", 0.6264, 0.1236, 0.3098], ["Ge", 0.8736, 0.3764, 0.3098], ["Ge", 0.6264, 0.6236, 0.3098], ["Ge", 0.8736, 0.8764, 0.3098], ["Ge", 0.0014, 0.9986, 0.2645], ["Ge", 0.2486, 0.2514, 0.2645], ["Ge", 0.0014, 0.4986, 0.2645], ["Ge", 0.2486, 0.7514, 0.2645], ["Ge", 0.5014, 0.9986, 0.2645], ["Ge", 0.7486, 0.2514, 0.2645], ["Ge", 0.5014, 0.4986, 0.2645], ["Ge", 0.7486, 0.7514, 0.2645], ["Ge", 0.3736, 0.1236, 0.2203], ["Ge", 0.3736, 0.6236, 0.2203], ["Ge", 0.8736, 0.1236, 0.2203], ["Ge", 0.8736, 0.6236, 0.2203], ["Si", 0.1264, 0.3764, 0.2203], ["Si", 0.1264, 0.8764, 0.2203], ["Si", 0.6264, 0.3764, 0.2203], ["Si", 0.6264, 0.8764, 0.2203], ["Si", 0.2486, 0.9986, 0.177], ["Si", 0.2486, 0.4986, 0.177], ["Si", 0.7486, 0.9986, 0.177], ["Si", 0.7486, 0.4986, 0.177], ["Ge", 0.0014, 0.2514, 0.177], ["Ge", 0.0014, 0.7514, 0.177], ["Ge", 0.5014, 0.2514, 0.177], ["Ge", 0.5014, 0.7514, 0.177], ["Ge", 0.1264, 0.1236, 0.1328], ["Ge", 0.3736, 0.3764, 0.1328], ["Ge", 0.1264, 0.6236, 0.1328], ["Ge", 0.3736, 0.8764, 0.1328], ["Ge", 0.6264, 0.1236, 0.1328], ["Ge", 0.8736, 0.3764, 0.1328], ["Ge", 0.6264, 0.6236, 0.1328], ["Ge", 0.8736, 0.8764, 0.1328], ["Ge", 0.998, 0.999, 0.0881], ["Ge", 0.2538, 0.2477, 0.0839], ["Ge", 0.0048, 0.4905, 0.086], ["Ge", 0.249, 0.7565, 0.0873], ["Ge", 0.4981, 0.0019, 0.086], ["Ge", 0.7455, 0.256, 0.0861], ["Ge", 0.5008, 0.497, 0.0863], ["Ge", 0.7531, 0.7532, 0.0883], ["Ge", 0.3613, 0.1064, 0.0356], ["Ge", 0.3739, 0.6263, 0.0436], ["Ge", 0.8665, 0.1209, 0.0439], ["Ge", 0.8726, 0.6188, 0.045], ["Si", 0.1277, 0.3691, 0.037], ["Si", 0.1294, 0.8877, 0.0435], ["Si", 0.6223, 0.3768, 0.038], ["Si", 0.6366, 0.8845, 0.0443], ["Si", 0.2025, 0.005, 0.9829], ["Si", 0.233, 0.5253, 0.9999], ["Si", 0.7309, 0.024, 0.9965], ["Si", 0.7308, 0.5261, 0.0004], ["Ge", 0.0011, 0.2174, 0.9945], ["Ge", 0.0186, 0.7364, 0.0061], ["Ge", 0.5119, 0.2272, 0.9932], ["Ge", 0.5313, 0.7388, 0.0052], ["Sc", 0.5697, 0.294, 0.8629], ["O", 0.4603, 0.2791, 0.9424], ["O", 0.6774, 0.9258, 0.6576], ["Sc", 0.1492, 0.9808, 0.7524], ["Sc", 0.4446, 0.2278, 0.7701], ["O", 0.2455, 0.1781, 0.4882], ["Al", 0.3686, 0.3943, 0.9217], ["Al", 0.369, 0.5299, 0.775], ["O", 0.0443, 0.6666, 0.7105], ["Al", 0.1309, 0.1237, 0.5178], ["O", 0.6674, 0.9341, 0.8334], ["Sc", 0.8493, 0.2688, 0.6536], ["O", 0.673, 0.5968, 0.6477], ["O", 0.1129, 0.5192, 0.6373], ["Al", 0.7611, 0.54, 0.6887], ["Sc", 0.0168, 0.109, 0.599], ["O", 0.6342, 0.0082, 0.5739], ["O", 0.2504, 0.8834, 0.6998], ["Sc", 0.7368, 0.3012, 0.764], ["O", 0.3056, 0.492, 0.9577], ["O", 0.8938, 0.4662, 0.6771], ["O", 0.9832, 0.7518, 0.7936], ["O", 0.4654, 0.4601, 0.884], ["Al", 0.7049, 0.0163, 0.7895], ["O", 0.9051, 0.0671, 0.8809], ["Sc", 0.1296, 0.6703, 0.7696], ["O", 0.2089, 0.8688, 0.959], ["O", 0.0814, 0.0856, 0.9751], ["Sc", 0.5102, 0.8981, 0.5951], ["Sc", 0.4365, 0.6196, 0.8576], ["Sc", 0.9319, 0.9078, 0.9106], ["O", 0.5038, 0.812, 0.9577], ["O", 0.8867, 0.3545, 0.4656], ["O", 0.6414, 0.6333, 0.9818], ["Al", 0.213, 0.9326, 0.5977], ["Sc", 0.5048, 0.0257, 0.8411], ["O", 0.8575, 0.3446, 0.5764], ["O", 0.9949, 0.9214, 0.719], ["Sc", 0.0232, 0.1517, 0.8406], ["O", 0.3549, 0.6085, 0.5737], ["O", 0.7918, 0.1426, 0.7906], ["O", 0.4098, 0.8919, 0.8112], ["Sc", 0.7455, 0.4826, 0.5965], ["Sc", 0.3158, 0.0597, 0.6734], ["Sc", 0.9196, 0.7404, 0.5724], ["Al", 0.5893, 0.3586, 0.6833], ["O", 0.9752, 0.3426, 0.8561], ["O", 0.9313, 0.3237, 0.7678], ["O", 0.0349, 0.5335, 0.8061], ["O", 0.6949, 0.3507, 0.642], ["O", 0.669, 0.4497, 0.7216], ["O", 0.9402, 0.8581, 0.6213], ["O", 0.3189, 0.5925, 0.6514], ["Sc", 0.6322, 0.0659, 0.7032], ["O", 0.0316, 0.2778, 0.6337], ["O", 0.3814, 0.9846, 0.8816], ["O", 0.3122, 0.7507, 0.8884], ["O", 0.0115, 0.7505, 0.5217], ["Sc", 0.1482, 0.7125, 0.9213], ["Sc", 0.2969, 0.1481, 0.8891], ["O", 0.7736, 0.4596, 0.7989], ["Al", 0.0381, 0.5246, 0.6855], ["Sc", 0.3177, 0.4353, 0.6892], ["Al", 0.1266, 0.2633, 0.6763], ["O", 0.8729, 0.1005, 0.6376], ["O", 0.1541, 0.2973, 0.8034], ["O", 0.6046, 0.6918, 0.8731], ["Sc", 0.8775, 0.3961, 0.9087], ["O", 0.6196, 0.5724, 0.5668], ["Al", 0.2187, 0.6186, 0.6061], ["O", 0.7609, 0.6727, 0.7189], ["O", 0.5871, 0.3012, 0.7996], ["O", 0.0071, 0.0953, 0.4842], ["O", 0.4737, 0.0076, 0.6895], ["Sc", 0.4882, 0.5815, 0.6172], ["Sc", 0.0672, 0.8534, 0.6657], ["Sc", 0.7863, 0.9646, 0.6079], ["O", 0.3715, 0.3733, 0.4621], ["O", 0.4164, 0.1871, 0.8368], ["O", 0.7995, 0.9842, 0.9533], ["O", 0.6408, 0.1293, 0.9769], ["O", 0.1318, 0.5633, 0.562], ["O", 0.8364, 0.9124, 0.4673], ["Sc", 0.7135, 0.0203, 0.5166], ["O", 0.7866, 0.197, 0.7083], ["Sc", 0.3701, 0.8869, 0.9317], ["Al", 0.6458, 0.7098, 0.5392], ["O", 0.9784, 0.7731, 0.9533], ["O", 0.7494, 0.8012, 0.5678], ["Sc", 0.6698, 0.5829, 0.7749], ["O", 0.5582, 0.0518, 0.77], ["Al", 0.3969, 0.6674, 0.5246], ["O", 0.0648, 0.5199, 0.4829], ["O", 0.0699, 0.1769, 0.7179], ["O", 0.7667, 0.9504, 0.7439], ["Sc", 0.8903, 0.2339, 0.5268], ["Sc", 0.4211, 0.9283, 0.751], ["Al", 0.1116, 0.6374, 0.5138], ["O", 0.7049, 0.7064, 0.4888], ["O", 0.1974, 0.8373, 0.7856], ["O", 0.8201, 0.786, 0.8833], ["O", 0.1339, 0.6271, 0.9852], ["O", 0.0235, 0.0623, 0.7877], ["O", 0.3822, 0.8668, 0.4598], ["O", 0.497, 0.7758, 0.7223], ["O", 0.1208, 0.4001, 0.7109], ["O", 0.5026, 0.5843, 0.7972], ["O", 0.5547, 0.2328, 0.7134], ["Sc", 0.9691, 0.6715, 0.8516], ["Sc", 0.2483, 0.8879, 0.8452], ["O", 0.2552, 0.6984, 0.4963], ["O", 0.613, 0.1252, 0.8797], ["Sc", 0.7363, 0.6409, 0.914], ["O", 0.2924, 0.6103, 0.7349], ["O", 0.5011, 0.7782, 0.5445], ["O", 0.0594, 0.2345, 0.5502], ["O", 0.7432, 0.188, 0.4907], ["O", 0.137, 0.0136, 0.6402], ["O", 0.282, 0.5517, 0.8209], ["Al", 0.9214, 0.4246, 0.811], ["O", 0.3786, 0.3911, 0.7486], ["O", 0.145, 0.0133, 0.5571], ["O", 0.358, 0.9749, 0.6106], ["O", 0.733, 0.3133, 0.8923], ["O", 0.8966, 0.5704, 0.5898], ["Al", 0.7015, 0.7892, 0.8451], ["O", 0.1848, 0.7797, 0.6145], ["O", 0.8443, 0.5553, 0.8768], ["O", 0.1692, 0.062, 0.8593], ["O", 0.8658, 0.0726, 0.5563], ["O", 0.4734, 0.4355, 0.6597], ["O", 0.4905, 0.7542, 0.6383], ["O", 0.0693, 0.8183, 0.8773], ["O", 0.2518, 0.3275, 0.8926], ["O", 0.4801, 0.5792, 0.4905], ["O", 0.0933, 0.5755, 0.8871], ["Sc", 0.7626, 0.1415, 0.9118], ["Al", 0.0807, 0.2992, 0.7558], ["Sc", 0.8711, 0.792, 0.7501], ["Sc", 0.6291, 0.7669, 0.6792], ["Sc", 0.9069, 0.0863, 0.7398], ["O", 0.7482, 0.7273, 0.7979], ["O", 0.3077, 0.0752, 0.7453], ["O", 0.3006, 0.0646, 0.9497], ["O", 0.5712, 0.0041, 0.4838], ["Sc", 0.3504, 0.7359, 0.6877], ["O", 0.9187, 0.2589, 0.9491], ["Sc", 0.159, 0.4334, 0.8481], ["O", 0.7961, 0.4997, 0.9556], ["O", 0.2784, 0.2494, 0.67], ["Sc", 0.0223, 0.4363, 0.5876]]}, "definitions": "The barrier for holes is the channel's valence edge less the insulator's, and that for electrons is the insulator's conduction edge less the channel's. By our own rule, the glass's valence edge passes over one filled level for every 20 anions, which in oxides usually puts it 0.2 to 0.7 eV under the highest, and with nitrogen can put it further. Its conduction edge passes over up to as many empty levels that are spread over fewer than ten atoms.", "run_times": ["r²SCAN and HSE06 on the channel's crystal in our DFT code (8 atoms): 227 s on 16 vCPUs (AMD EPYC).", "melt, quench and vibrations of the glass with PET-MAD, 6 runs (110 atoms): 3,512 to 3,776 s each on 4 vCPUs (AMD EPYC).", "r²SCAN relaxation of the glass in our DFT code, 6 runs (110 atoms): 151 to 468 s each on 16 vCPUs (AMD EPYC).", "levels of the glass in our DFT code, once with HSE06 and twice with dielectric-dependent PBE0, 6 runs (110 atoms): 297 to 659 s each on 16 vCPUs (AMD EPYC, Intel Xeon).", "melt and quench of the insulator on the channel with PET-MAD, 10 runs (239 atoms): 476 to 1,317 s each on 16 vCPUs (AMD EPYC, Intel Xeon).", "r²SCAN relaxation of the stack in our DFT code, 10 runs (239 atoms): 188 to 323 s each on 16 vCPUs (AMD EPYC, Intel Xeon)."]}